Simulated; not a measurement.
{"formula": "GdRh3B", "space_group": "Pm-3m", "property": "magnetic moments under pressure", "method": {"name": "r²SCAN, from cells of slightly less and more volume with the shape and atoms relaxed, at 0 K", "program": "dft", "known_error": "In our tests of r²SCAN on three strongly magnetic metals, the net moment's fall with pressure was within 12% of the measured one in two of them, but three times too small in YFe₂, and in 29 crystals whose d ln m/d ln V was 1 or more, another meta-GGA found no magnetic order in half, and typically differed by a factor of two in the rest."}, "notes": ["The remaining notes are on the crystal's structure and ground state.", "r²SCAN can choose the wrong magnetic order in a metal."], "values": {"log_moment_slope_with_log_volume": 0.49, "hydrostatic_bulk_modulus_GPa": 191}, "structure": {"cell": {"a": 4.193}, "sites": [["Gd", "1a", 0, 0, 0], ["Rh", "3c", 0, 0.5, 0.5], ["B", "1b", 0.5, 0.5, 0.5]], "relaxed_in": "r²SCAN", "starting_structure": "a measured one from the Crystallography Open Database"}, "ground_state": {"method": "r²SCAN", "program": "dft", "energy_above_hull_meV_per_atom": 0, "magnetic_order": "ferromagnetic"}, "notes_on_the_results": {"notes": ["With 2% less and more volume (steps of 0.02 in ln V), and the shape and atoms relaxed, in the same magnetic order, the pressure changes by +3.99 and −3.65 GPa, which is a bulk modulus of 191 GPa.", "The integral of the spin density's size, which is 1.66 μB per atom, changes by −1.02% when squeezed and by +0.95% when stretched, so d ln m/d ln V is 0.49. The net moment changes by +0.046 and −0.041 μB per formula unit."]}, "run_times": {"this_property": ["r²SCAN relaxation in a fixed cell, 3 runs (5 atoms, 1,372 k-points, spin-polarised, 1 step): 6 to 7 s each on 16 vCPUs (AMD EPYC), summing to 20 s."]}}